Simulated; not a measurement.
{"formula": "Ag5Ga4", "space_group": "Immm", "property": "orbital make-up of the electronic states", "method": {"name": "r²SCAN, with Löwdin's projections of the states", "program": "our DFT code", "known_error": "In our tests on 61 crystals, our DFT code and VASP agreed within 0.05 eV on a centre and 1 point on a share nine times in ten, but another choice of orbitals often changes a share by 10 to 60% of itself, and typically moves a centre by 0.1 eV, or by 0.3 for an early metal's d and 0.7 for a metal's p."}, "notes": ["Our DFT code projects the states on free atoms' orbitals, made orthogonal by Löwdin's method, and our own script averages over energy, so counts and shares are approximate.", "A shell's centre is the mean energy of the middle 80% of its filled states, over all its element's atoms, and its marks are the means around their 10% and 90% points. Its count includes its share of the bonds, so a formally empty shell has one too.", "Energies are from the Fermi level, and states are counted down to −12 eV, or −17 for Ga 4s and Ga 4p. A shell may have gaps between its marks, so its centre is a mean and needn't be a level. Weight in a distant band can pull a mark far out, and the centre too.", "Densities of states are of both spins, and are converged to about 5%, except beside narrow peaks and in dips. Those at the Fermi level are averaged over about 0.1 eV, so beside a steep edge they take in its tail.", "The rest of the states lies in shells that aren't named, such as most elements' outer s, or in no orbital, as between the atoms. Most metals' empty p shells aren't projected on, so their neighbours' counts and shares take in part of that weight."], "caution": "The crystal's structure or ground state is in some doubt; see the notes after the results.", "values": {"filled_shells": {"Ag 4d": {"electrons_per_atom": 9.8, "centre_eV": -5.24, "lower_mark_eV": -6.4, "upper_mark_eV": -3.9}, "Ga 4s": {"electrons_per_atom": 1.3, "centre_eV": -6.0, "lower_mark_eV": -9.8, "upper_mark_eV": -1.1}, "Ga 4p": {"electrons_per_atom": 2.2, "centre_eV": -4.0, "lower_mark_eV": -8.3, "upper_mark_eV": -0.6}}, "states_at_the_fermi_level_per_eV_per_atom": 0.3, "mean_states_per_eV_per_atom_in_ranges_from_the_fermi_level": {"−1.5 to 0 eV": 0.3, "−0.3 to 0 eV": 0.29, "0 to 0.3 eV": 0.28, "0 to 1.5 eV": 0.3}, "shares_at_the_fermi_level_percent": {"Ga 4p": 53, "Ga 4s": 19, "Ag 4d": 10, "the rest": 18}, "states_at_the_fermi_level_per_eV_per_atom_of_its_element": {"Ag 4d": 0.055, "Ga 4s": 0.13, "Ga 4p": 0.36}}, "structure": {"cell": {"a": 2.918, "b": 8.586, "c": 12.228}, "sites": [["Ag", "2a", 0, 0, 0], ["Ag", "4g", 0, 0.3339, 0], ["Ag", "4i", 0, 0, 0.325], ["Ga", "8l", 0, 0.3288, 0.3343]], "relaxed_in": "r²SCAN", "starting_structure": "a calculated one from the Alexandria database"}, "ground_state": {"method": "r²SCAN", "program": "our DFT code", "energy_above_hull_meV_per_atom": 59, "magnetic_order": "none"}, "notes_on_the_results": {"notes": ["Within 1.5 eV of the Fermi level the density of states, per eV and atom and averaged over about 0.1 eV, is highest (0.36) at −0.75 eV. Within 1.5 eV of the Fermi level it is lowest (0.26) at +0.25 eV.", "The remaining notes are on the crystal's structure and ground state.", "The crystal's relaxation moved far from the starting structure."]}, "run_times": {"this_property": ["Our DFT code, r²SCAN single point with density of states (9 atoms, 13×13×13 k-mesh, 24×24×24 k-mesh for the density of states): 1.8 min on 16 vCPUs (AMD EPYC)."]}}